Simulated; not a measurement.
{"formula": "K4CeY3S8", "space_group": "R-3m", "property": "relaxed structure and formation energy", "method": {"name": "r²SCAN+rVV10", "program": "dft", "known_error": "On compounds with a large volume per atom in our tests, it missed measured formation enthalpies by 0.06 eV per atom and volumes by 1.7% on average. Its competing phases and elements may have used any of our builds. Put on one zero, their energies agreed within 0.13 meV per atom in nine of ten, but about one magnetic run in fifty ended in another state."}, "notes": ["A learned potential took the relaxation's first steps, and DFT finished it. No distortion of lower symmetry was looked for, except any that an order of spins or orbitals brings, so the crystal may be unstable against one.", "The hull is built from a list of measured and predicted phases of these elements, in the same method. Most of those were relaxed by a learned potential and then loosely by DFT, which in a few left the potential's cell as it was.", "In our tests the cohesive energies of 22 transition metals missed by 0.4 eV per atom on average, and a compound carries its elements' errors in proportion.", "A label such as K1 counts that element's sites, in the structure's order.", "The formation energy is relative to bcc K, fcc Ce, hcp Y (ferromagnetic in r²SCAN+rVV10, unlike the real metal; the moments lower that metal by about 40 meV per Y atom) and orthorhombic S₈.", "Our list of phases has no other structure of this formula, so none was compared.", "r²SCAN leaves the 4f electron of trivalent Ce at the Fermi level, which can make an insulator a metal. A partly filled 4f shell has several states in r²SCAN, and a calculation can end in one that is up to 0.1 eV per atom above the lowest.", "Beside the open 4f shell of trivalent Ce, Eu or Yb, the gap in r²SCAN+rVV10 usually opens at the 4f levels, and was 4 to 8 times too narrow in our tests on five oxides.", "r²SCAN+rVV10 can choose the wrong magnetic order, or give one to a crystal that really has none.", "The moment on Ce is the spin alone, without the orbital moment, which opposes the spin and is usually larger."], "caution": "Some of these results are doubtful; see the notes after them.", "values": {"formation_energy_eV_per_atom": -2.185, "energy_above_hull_meV_per_atom": 5, "cohesive_energy_eV_per_atom": 5.04, "band_gap_eV": 0.68, "density_g_per_cm3": 3.26, "volume_Å3_per_atom": 26.12, "magnetic_order": "ferromagnetic", "kind_of_order_is_decided_in_this_method": false, "net_moment_μB_per_formula_unit": 1.0, "dimensions_of_bonding": 3, "is_polar": false, "nearest_neighbours_Å": {"Y–S": 2.76, "Ce–S": 2.84, "K–S": 3.13}, "neighbours": {"K1": "6 S at 3.13 Å [KS₆ octahedron, angles 79 to 101°]", "K2": "6 S (2 at 3.19 and 4 at 3.20 Å) [KS₆ octahedron, angles 79 to 101°]", "Ce": "6 S at 2.84 Å [CeS₆ octahedron, angles 85 to 95°]", "Y": "6 S (4 at 2.76 and 2 at 2.78 Å) [YS₆ octahedron, angles 85 to 95°]", "S1": "3 Y at 2.78 Å and 3 K at 3.19 Å", "S2": "2 Y at 2.76 Å, 1 Ce at 2.84 Å and 3 K (1 at 3.13 and 2 at 3.20 Å)"}, "lowest_mixture_of_other_formulas": [{"formula": "KYS2", "space_group": "R-3m", "share_of_atoms": 0.75, "formation_energy_eV_per_atom": -2.206, "structure_is_from": "the Materials Project"}, {"formula": "KCeS2", "space_group": "R-3m", "share_of_atoms": 0.25, "formation_energy_eV_per_atom": -2.144, "structure_is_from": "the Materials Project"}], "energy_above_that_mixture_meV_per_atom": 5}, "structure": {"cell": {"a": 8.149, "c": 21.798}, "sites": [["K", "3a", 0, 0, 0], ["K", "9e", 0.5, 0, 0], ["Ce", "3b", 0, 0, 0.5], ["Y", "9d", 0.5, 0, 0.5], ["S", "6c", 0, 0, 0.2346], ["S", "18h", 0.1624, 0.8376, 0.0979]], "relaxed_in": "r²SCAN+rVV10", "before_relaxation": {"source": "a calculated one from the Alexandria database", "space_group": "R-3m", "cell": {"a": 8.2, "c": 22.098}, "sites": [["K", "3a", 0, 0, 0], ["K", "9e", 0.5, 0, 0], ["Ce", "3b", 0, 0, 0.5], ["Y", "9d", 0.5, 0, 0.5], ["S", "6c", 0, 0, 0.2339], ["S", "18h", 0.1631, 0.8369, 0.0988]]}}, "notes_on_the_results": {"notes": ["Another state ties with parallel spins, which are shown by convention.", "Through its 6 S, Ce shares edges with 6 Y. Through its 6 S, Y shares edges with 2 Ce and 4 Y. That count leaves out K.", "The magnetic order is undecided, since the lowest states are too close to rank with confidence. The spins lie 8.1 Å or more apart and hardly couple, so they would be paramagnetic at all but the lowest temperatures.", "Whether the band gap is direct is left open, since the calculated cell is nearly 4 copies of a smaller one, whose bands it folds together."]}, "run_times": {"relaxation_and_ground_state": ["The learned potential PET-MAD, first guess at the structure, which DFT may not use (16 atoms): 11 s on 4 vCPUs (AMD EPYC).", "r²SCAN+rVV10 single point, 3 runs (16 atoms, spin-polarised): from 49 s (3×3×3 k-mesh, light settings) to 71 s (50 k-points, light settings) on 4 vCPUs (Intel Xeon), summing to 2.9 min.", "r²SCAN+rVV10 single point, 5 runs (spin-polarised): from 20 s (16 atoms, 4×4×4 k-mesh, light settings) to 2.3 min (32 atoms, 64 k-points) on 16 vCPUs, summing to 4.3 min.", "r²SCAN+rVV10 relaxation (16 atoms, 4×4×4 k-mesh, spin-polarised, 6 steps): 2.5 min on 16 vCPUs (AMD EPYC).", "r²SCAN+rVV10 single point (16 atoms, 3×3×3 k-mesh, light settings): 13 s on 4 vCPUs (Intel Xeon).", "r²SCAN+rVV10 single point, 2 runs (32 atoms, 32 k-points, spin-polarised, light settings): 31 to 88 s each on 16 vCPUs (Intel Xeon).", "r²SCAN+rVV10 single point with band energies, 2 runs (16 atoms, 128 k-points, spin-polarised): 31 s (bands at 18 k-points) and 51 s (bands at 50 k-points) on 16 vCPUs (Intel Xeon).", "Together these used 2.9 vCPU-hours."]}}